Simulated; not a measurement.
{"formula": "Rb2LiNpS4", "space_group": "P2/m", "property": "electric field gradients and quadrupole couplings", "method": {"name": "r²SCAN+rVV10", "program": "dft", "known_error": "In our tests on 74 crystals, none a known magnet or with a U, 83 quadrupole couplings lay typically 10% from the measured ones, but small ones can be far off, and in four salts with nearly degenerate d orbitals Fe's Mössbauer splittings were mostly 1.6 to 3 times too large."}, "notes": ["The gradients are for atoms at rest. Vzz is the tensor's principal value of largest size. A coupling is the size of eQVzz/h, for the isotope's tabulated quadrupole moment Q (Stone, IAEA, INDC(NDS)-0833, 2021). A site's number counts its element's sites in the structure's order.", "Spin–orbit coupling is left out, which can move the gradients at and beside Np. In our tests it moved some heavy elements' by next to nothing, and Bi's in Bi₂Se₃ by over half.", "The gradients are those of the magnetic state, whose order, uneven filling of the orbitals or slight distortion can give a site a gradient or an asymmetry that the structure's symmetry forbids. Where it makes a site's atoms differ, the largest is given. An NQR line leaves out the hyperfine field of that order, which would split it.", "The remaining notes are on the crystal's structure and ground state.", "A partly filled 5f shell has several states in r²SCAN, and a calculation can end in one that is up to 0.1 eV per atom above the lowest, with another gap and another ranking of the magnetic orders.", "The ground state's moments on neptunium are the spins alone, without the orbital moments that spin–orbit coupling brings. The real moments on neptunium, and their order, may be quite different, or they may vanish.", "r²SCAN puts the filled 5f levels of neptunium too high and the empty ones too low, so the real gap may be much wider than r²SCAN's.", "With spin–orbit coupling a gap in r²SCAN+rVV10 is usually too narrow, so it needn't be nearer the real one than the gap without.", "r²SCAN+rVV10 can choose the wrong magnetic order, or give one to a crystal that really has none."], "values": {"sites": {"Rb1": {"Vzz_1e21_V_per_m2": -7.4, "asymmetry": 0.25, "isotope": "87Rb", "quadrupole_coupling_size_MHz": 23.9, "highest_NQR_line_MHz": 12.1}, "Rb2": {"Vzz_1e21_V_per_m2": -8.87, "asymmetry": 0.29, "isotope": "87Rb", "quadrupole_coupling_size_MHz": 28.6, "highest_NQR_line_MHz": 14.5}, "Li": {"Vzz_1e21_V_per_m2": -0.045, "asymmetry": 0.64, "Vzz_axis": "at 14° to its shortest bond (to S)", "isotope": "7Li", "quadrupole_coupling_size_MHz": 0.043, "highest_NQR_line_MHz": 0.023}, "Np": {"Vzz_1e21_V_per_m2": null}, "S1": {"Vzz_1e21_V_per_m2": 2.05, "asymmetry": 0.35, "isotope": "33S", "quadrupole_coupling_size_MHz": 3.44, "highest_NQR_line_MHz": 1.75}, "S2": {"Vzz_1e21_V_per_m2": -1.75, "asymmetry": 0.18, "isotope": "33S", "quadrupole_coupling_size_MHz": 2.94, "highest_NQR_line_MHz": 1.48}}}, "structure": {"cell": {"a": 6.665, "b": 4.093, "c": 7.873, "beta": 106.92}, "sites": [["Rb", "1a", 0, 0, 0], ["Rb", "1e", 0.5, 0.5, 0], ["Li", "1f", 0, 0.5, 0.5], ["Np", "1g", 0.5, 0, 0.5], ["S", "2m", 0.2539, 0, 0.6873], ["S", "2n", 0.2744, 0.5, 0.311]], "relaxed_in": "r²SCAN+rVV10", "starting_structure": "a calculated one from the Alexandria database"}, "ground_state": {"method": "r²SCAN+rVV10", "program": "dft", "energy_above_hull_meV_per_atom": 99, "magnetic_order": "antiferromagnetic"}, "notes_on_the_results": {"notes": ["In 10²¹ V/m², Vzz comes out as +17.5 (asymmetry 0.29) at Np. That isn't given as a value, since the f shell may be partly filled, and this calculation can't be relied on for which of its orbitals are filled."]}, "run_times": {"this_property": ["r²SCAN+rVV10 single point with electric field gradients (16 atoms, 100 k-points, spin-polarised): 26 s on 16 vCPUs (AMD EPYC)."]}}